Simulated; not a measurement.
{"formula": "Cu4HfTe4", "space_group": "I-42m", "property": "electric field gradients and quadrupole couplings", "method": {"name": "r²SCAN+rVV10", "program": "dft", "known_error": "In our tests on 74 crystals, 83 quadrupole couplings of various elements lay typically 10% from the measured ones, and within 25% four times in five, though small ones can be far off."}, "notes": ["The gradients are for atoms at rest. Vzz is the tensor's principal value of largest size. A coupling is the size of eQVzz/h, for the isotope's tabulated quadrupole moment Q (Stone, IAEA, INDC(NDS)-0833, 2021). A site's number counts its element's sites in the structure's order.", "Spin–orbit coupling is left out, which can move the gradients at and beside Hf and Te. In our tests it moved some heavy elements' by next to nothing, and Bi's in Bi₂Se₃ by over half.", "The remaining notes are on the crystal's structure and ground state.", "r²SCAN+rVV10 puts Cu's and Ag's filled d levels too high, so such a compound's gap is typically 0.6 to 1.1 eV too narrow, and can close."], "structure": {"cell": {"a": 5.973, "c": 12.214}, "sites": [["Cu", "4c", 0, 0.5, 0], ["Cu", "4e", 0, 0, 0.2327], ["Hf", "2a", 0, 0, 0], ["Te", "8i", 0.2357, 0.2357, 0.3721]], "relaxed_in": "r²SCAN+rVV10", "starting_structure": "a calculated one from the Alexandria database"}, "values": {"sites": {"Cu1": {"Vzz_1e21_V_per_m2": -0.92, "asymmetry": 0.31, "Vzz_axis": "at right angles to c", "isotope": "63Cu", "quadrupole_coupling_size_MHz": 4.9, "highest_NQR_line_MHz": 2.49}, "Cu2": {"Vzz_1e21_V_per_m2": -0.61, "asymmetry": 0.12, "Vzz_axis": "at right angles to c", "isotope": "63Cu", "quadrupole_coupling_size_MHz": 3.22, "highest_NQR_line_MHz": 1.62}, "Hf": {"Vzz_1e21_V_per_m2": -3.46, "asymmetry": 0.0, "isotope": "177Hf", "quadrupole_coupling_size_MHz": 282, "highest_NQR_line_MHz": 60.4}, "Te": {"Vzz_1e21_V_per_m2": -7.48, "asymmetry": 0.38}}}, "ground_state": {"method": "r²SCAN+rVV10", "program": "dft", "energy_above_hull_meV_per_atom": 54, "magnetic_order": "none"}, "notes_on_the_results": {"notes": ["By Löwdin's projections, Cu1's d orbitals hold 9.80 electrons, and dxy + dx²−y² − (dxz + dyz)/2 − dz² is +0.02, with z along the axis of Vzz; Cu2's d orbitals hold 9.82 electrons, and dxy + dx²−y² − (dxz + dyz)/2 − dz² is +0.03, with z along the axis of Vzz. These counts move charge from anions to cations, so they compare only between sites with like neighbours, and to about 0.03 electron. A positive imbalance makes Vzz more positive, but uneven p orbitals, which aren't counted, often outweigh it."]}, "run_times": {"this_property": ["r²SCAN+rVV10 single point with electric field gradients (9 atoms, 200 k-points): 37 s on 4 vCPUs (AMD EPYC).", "r²SCAN+rVV10 single point (9 atoms, 200 k-points): 46 s on 4 vCPUs (AMD EPYC).", "Together these used 5.5 vCPU-minutes."]}}